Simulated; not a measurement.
{"formula": "BaAl2O4", "space_group": "P6_3", "property": "infrared spectrum", "method": {"name": "r²SCAN, from the harmonic vibrations at Γ and the Born charges", "program": "dft", "known_error": "In our tests of r²SCAN on 200 measured infrared and Raman lines of 41 crystals, half of the frequencies were within 1.6% and nine in ten within 7%, soft ones worst, but no intensity was compared with a measurement."}, "notes": ["By symmetry, the optical modes are 28E2, seen in Raman spectra alone; 27A + 27E1, seen in both Raman and infrared spectra; and 28B, seen in neither.", "Only a few kinds of bond are examined in naming a mode's motion, so it may also stretch others.", "The lines are at their harmonic, transverse frequencies. Stability away from Γ wasn't calculated. Intensities are areas, averaged over directions and for a mole of the formula as it's written. A relative one has the largest as 100, and is null where symmetry forbids the line. Brackets give the direction of the field that is absorbed. Only the main shares of the kinetic energy are given.", "The remaining notes are on the crystal's structure and ground state.", "The gap in r²SCAN is typically 20 to 30% too narrow, by our tests."], "caution": "Some of these results are doubtful; see the notes after them.", "values": {"infrared_active_lines": 54, "strongest_line_cm-1": 851, "its_intensity_km_per_mol": 658, "total_intensity_km_per_mol": 4281, "highest_polar_longitudinal_frequency_cm-1": 944, "lines": [{"frequency_cm-1": 44, "symmetry": "E2", "relative_intensity": null, "raman_active": true, "kinetic_energy": "O 67%, Ba 24%"}, {"frequency_cm-1": 57, "symmetry": "E1 (⊥ c)", "relative_intensity": 6, "raman_active": true, "kinetic_energy": "O 49%, Ba 44%"}, {"frequency_cm-1": 62, "symmetry": "A (∥ c)", "relative_intensity": 0, "raman_active": true, "kinetic_energy": "Ba 69%, O 23%"}, {"frequency_cm-1": 66, "symmetry": "E2", "relative_intensity": null, "raman_active": true, "kinetic_energy": "Ba 65%, O 26%"}, {"frequency_cm-1": 70, "symmetry": "E2", "relative_intensity": null, "raman_active": true, "kinetic_energy": "Ba 96%"}, {"frequency_cm-1": 72, "symmetry": "B", "relative_intensity": null, "raman_active": false, "kinetic_energy": "Ba 83%"}, {"frequency_cm-1": 75, "symmetry": "A (∥ c)", "relative_intensity": 0, "raman_active": true, "kinetic_energy": "Ba 84%"}, {"frequency_cm-1": 81, "symmetry": "A (∥ c)", "relative_intensity": 0, "raman_active": true, "kinetic_energy": "Ba 97%"}, {"frequency_cm-1": 81, "symmetry": "E1 (⊥ c)", "relative_intensity": 2, "raman_active": true, "kinetic_energy": "Ba 63%, O 29%"}, {"frequency_cm-1": 85, "symmetry": "E2", "relative_intensity": null, "raman_active": true, "kinetic_energy": "Ba 82%"}, {"frequency_cm-1": 86, "symmetry": "E1 (⊥ c)", "relative_intensity": 1, "raman_active": true, "kinetic_energy": "Ba 71%, O 26%"}, {"frequency_cm-1": 90, "symmetry": "E2", "relative_intensity": null, "raman_active": true, "kinetic_energy": "Ba 57%, O 32%"}, {"frequency_cm-1": 92, "symmetry": "B", "relative_intensity": null, "raman_active": false, "kinetic_energy": "Ba 80%"}, {"frequency_cm-1": 99, "symmetry": "B", "relative_intensity": null, "raman_active": false, "kinetic_energy": "Ba 86%"}, {"frequency_cm-1": 100, "symmetry": "E1 (⊥ c)", "relative_intensity": 2, "raman_active": true, "kinetic_energy": "Ba 66%, O 28%"}, {"frequency_cm-1": 101, "symmetry": "E2", "relative_intensity": null, "raman_active": true, "kinetic_energy": "Ba 61%, O 31%"}, {"frequency_cm-1": 113, "symmetry": "A (∥ c)", "relative_intensity": 20, "raman_active": true, "kinetic_energy": "Ba 43%, O 38%, Al 18%"}, {"frequency_cm-1": 118, "symmetry": "E1 (⊥ c)", "relative_intensity": 11, "raman_active": true, "kinetic_energy": "Ba 49%, O 41%"}, {"frequency_cm-1": 119, "symmetry": "A (∥ c)", "relative_intensity": 3, "raman_active": true, "kinetic_energy": "O 47%, Ba 42%"}, {"frequency_cm-1": 120, "symmetry": "B", "relative_intensity": null, "raman_active": false, "kinetic_energy": "O 54%, Ba 32%"}, {"frequency_cm-1": 129, "symmetry": "B", "relative_intensity": null, "raman_active": false, "kinetic_energy": "Ba 81%, O 16%"}, {"frequency_cm-1": 134, "symmetry": "E1 (⊥ c)", "relative_intensity": 3, "raman_active": true, "kinetic_energy": "O 62%, Al 23%, Ba 15%"}, {"frequency_cm-1": 145, "symmetry": "B", "relative_intensity": null, "raman_active": false, "kinetic_energy": "O 57%, Al 25%, Ba 18%"}, {"frequency_cm-1": 147, "symmetry": "A (∥ c)", "relative_intensity": 0, "raman_active": true, "kinetic_energy": "O 70%, Al 26%"}, {"frequency_cm-1": 148, "symmetry": "E2", "relative_intensity": null, "raman_active": true, "kinetic_energy": "O 65%, Al 28%"}, {"frequency_cm-1": 160, "symmetry": "E1 (⊥ c)", "relative_intensity": 15, "raman_active": true, "kinetic_energy": "O 49%, Al 27%, Ba 25%"}, {"frequency_cm-1": 174, "symmetry": "B", "relative_intensity": null, "raman_active": false, "kinetic_energy": "O 70%, Al 25%"}, {"frequency_cm-1": 191, "symmetry": "A (∥ c)", "relative_intensity": 0, "raman_active": true, "kinetic_energy": "O 73%, Al 26%"}, {"frequency_cm-1": 198, "symmetry": "E2", "relative_intensity": null, "raman_active": true, "kinetic_energy": "O 75%, Al 23%"}, {"frequency_cm-1": 205, "symmetry": "E2", "relative_intensity": null, "raman_active": true, "kinetic_energy": "O 77%, Al 22%"}, {"frequency_cm-1": 208, "symmetry": "E1 (⊥ c)", "relative_intensity": 0, "raman_active": true, "kinetic_energy": "O 75%, Al 23%"}, {"frequency_cm-1": 213, "symmetry": "A (∥ c)", "relative_intensity": 0, "raman_active": true, "kinetic_energy": "O 79%, Al 16%"}, {"frequency_cm-1": 227, "symmetry": "B", "relative_intensity": null, "raman_active": false, "kinetic_energy": "O 73%, Al 26%"}, {"frequency_cm-1": 232, "symmetry": "E1 (⊥ c)", "relative_intensity": 0, "raman_active": true, "kinetic_energy": "O 79%, Al 20%"}, {"frequency_cm-1": 243, "symmetry": "E2", "relative_intensity": null, "raman_active": true, "kinetic_energy": "O 74%, Al 25%"}, {"frequency_cm-1": 243, "symmetry": "B", "relative_intensity": null, "raman_active": false, "kinetic_energy": "O 75%, Al 21%"}, {"frequency_cm-1": 249, "symmetry": "A (∥ c)", "relative_intensity": 0, "raman_active": true, "kinetic_energy": "O 71%, Al 29%"}, {"frequency_cm-1": 255, "symmetry": "E1 (⊥ c)", "relative_intensity": 0, "raman_active": true, "kinetic_energy": "O 73%, Al 24%"}, {"frequency_cm-1": 262, "symmetry": "E2", "relative_intensity": null, "raman_active": true, "kinetic_energy": "O 71%, Al 28%"}, {"frequency_cm-1": 267, "symmetry": "E2", "relative_intensity": null, "raman_active": true, "kinetic_energy": "O 67%, Al 33%"}, {"frequency_cm-1": 268, "symmetry": "B", "relative_intensity": null, "raman_active": false, "kinetic_energy": "O 66%, Al 34%"}, {"frequency_cm-1": 277, "symmetry": "E1 (⊥ c)", "relative_intensity": 0, "raman_active": true, "kinetic_energy": "O 72%, Al 26%"}, {"frequency_cm-1": 277, "symmetry": "A (∥ c)", "relative_intensity": 0, "raman_active": true, "kinetic_energy": "Al 56%, O 43%"}, {"frequency_cm-1": 288, "symmetry": "E2", "relative_intensity": null, "raman_active": true, "kinetic_energy": "O 62%, Al 37%"}, {"frequency_cm-1": 291, "symmetry": "B", "relative_intensity": null, "raman_active": false, "kinetic_energy": "O 62%, Al 36%"}, {"frequency_cm-1": 291, "symmetry": "E1 (⊥ c)", "relative_intensity": 0, "raman_active": true, "kinetic_energy": "O 63%, Al 36%"}, {"frequency_cm-1": 302, "symmetry": "B", "relative_intensity": null, "raman_active": false, "kinetic_energy": "Al 52%, O 47%"}, {"frequency_cm-1": 329, "symmetry": "A (∥ c)", "relative_intensity": 0, "raman_active": true, "kinetic_energy": "O 77%, Al 23%"}, {"frequency_cm-1": 330, "symmetry": "B", "relative_intensity": null, "raman_active": false, "kinetic_energy": "O 71%, Al 28%"}, {"frequency_cm-1": 338, "symmetry": "E2", "relative_intensity": null, "raman_active": true, "kinetic_energy": "O 77%, Al 23%"}, {"frequency_cm-1": 358, "symmetry": "E1 (⊥ c)", "relative_intensity": 0, "raman_active": true, "kinetic_energy": "O 81%, Al 18%"}, {"frequency_cm-1": 362, "symmetry": "E1 (⊥ c)", "relative_intensity": 4, "raman_active": true, "kinetic_energy": "O 90%"}, {"frequency_cm-1": 367, "symmetry": "A (∥ c)", "relative_intensity": 1, "raman_active": true, "kinetic_energy": "O 77%, Al 23%"}, {"frequency_cm-1": 367, "symmetry": "E2", "relative_intensity": null, "raman_active": true, "kinetic_energy": "O 77%, Al 22%"}, {"frequency_cm-1": 367, "symmetry": "B", "relative_intensity": null, "raman_active": false, "kinetic_energy": "O 80%, Al 19%"}, {"frequency_cm-1": 375, "symmetry": "E2", "relative_intensity": null, "raman_active": true, "kinetic_energy": "O 74%, Al 25%"}, {"frequency_cm-1": 376, "symmetry": "A (∥ c)", "relative_intensity": 3, "raman_active": true, "kinetic_energy": "O 89%"}, {"frequency_cm-1": 388, "symmetry": "E2", "relative_intensity": null, "raman_active": true, "kinetic_energy": "O 77%, Al 22%"}, {"frequency_cm-1": 392, "symmetry": "B", "relative_intensity": null, "raman_active": false, "kinetic_energy": "O 66%, Al 34%"}, {"frequency_cm-1": 398, "symmetry": "A (∥ c)", "relative_intensity": 2, "raman_active": true, "kinetic_energy": "O 72%, Al 28%"}, {"frequency_cm-1": 404, "symmetry": "E1 (⊥ c)", "relative_intensity": 30, "raman_active": true, "kinetic_energy": "O 71%, Al 29%"}, {"frequency_cm-1": 406, "symmetry": "A (∥ c)", "relative_intensity": 52, "raman_active": true, "kinetic_energy": "O 65%, Al 35%"}, {"frequency_cm-1": 412, "symmetry": "B", "relative_intensity": null, "raman_active": false, "kinetic_energy": "O 71%, Al 28%"}, {"frequency_cm-1": 414, "symmetry": "E1 (⊥ c)", "relative_intensity": 16, "raman_active": true, "kinetic_energy": "O 61%, Al 38%"}, {"frequency_cm-1": 420, "symmetry": "A (∥ c)", "relative_intensity": 0, "raman_active": true, "kinetic_energy": "O 84%, Al 16%"}, {"frequency_cm-1": 427, "symmetry": "E1 (⊥ c)", "relative_intensity": 28, "raman_active": true, "kinetic_energy": "O 60%, Al 40%"}, {"frequency_cm-1": 429, "symmetry": "E2", "relative_intensity": null, "raman_active": true, "kinetic_energy": "O 62%, Al 38%"}, {"frequency_cm-1": 439, "symmetry": "B", "relative_intensity": null, "raman_active": false, "kinetic_energy": "O 70%, Al 30%"}, {"frequency_cm-1": 457, "symmetry": "E1 (⊥ c)", "relative_intensity": 2, "raman_active": true, "kinetic_energy": "O 66%, Al 34%"}, {"frequency_cm-1": 461, "symmetry": "B", "relative_intensity": null, "raman_active": false, "kinetic_energy": "O 79%, Al 21%"}, {"frequency_cm-1": 502, "symmetry": "A (∥ c)", "relative_intensity": 0, "raman_active": true, "kinetic_energy": "O 51%, Al 49%"}, {"frequency_cm-1": 512, "symmetry": "A (∥ c)", "relative_intensity": 0, "raman_active": true, "kinetic_energy": "Al 61%, O 39%"}, {"frequency_cm-1": 519, "symmetry": "E2", "relative_intensity": null, "raman_active": true, "kinetic_energy": "O 58%, Al 42%"}, {"frequency_cm-1": 533, "symmetry": "E2", "relative_intensity": null, "raman_active": true, "kinetic_energy": "Al 54%, O 45%"}, {"frequency_cm-1": 567, "symmetry": "B", "relative_intensity": null, "raman_active": false, "kinetic_energy": "Al 60%, O 40%"}, {"frequency_cm-1": 574, "symmetry": "A (∥ c)", "relative_intensity": 0, "raman_active": true, "kinetic_energy": "Al 85%", "motion": "stretches Al–O"}, {"frequency_cm-1": 592, "symmetry": "B", "relative_intensity": null, "raman_active": false, "kinetic_energy": "Al 78%, O 22%"}, {"frequency_cm-1": 604, "symmetry": "E1 (⊥ c)", "relative_intensity": 0, "raman_active": true, "kinetic_energy": "Al 60%, O 40%"}, {"frequency_cm-1": 611, "symmetry": "E1 (⊥ c)", "relative_intensity": 16, "raman_active": true, "kinetic_energy": "Al 71%, O 29%", "motion": "stretches Al–O"}, {"frequency_cm-1": 613, "symmetry": "B", "relative_intensity": null, "raman_active": false, "kinetic_energy": "Al 58%, O 42%", "motion": "stretches Al–O"}, {"frequency_cm-1": 633, "symmetry": "A (∥ c)", "relative_intensity": 3, "raman_active": true, "kinetic_energy": "Al 73%, O 27%", "motion": "stretches Al–O"}, {"frequency_cm-1": 634, "symmetry": "E1 (⊥ c)", "relative_intensity": 75, "raman_active": true, "kinetic_energy": "Al 70%, O 30%", "motion": "stretches Al–O"}, {"frequency_cm-1": 635, "symmetry": "E2", "relative_intensity": null, "raman_active": true, "kinetic_energy": "Al 75%, O 25%", "motion": "stretches Al–O"}, {"frequency_cm-1": 647, "symmetry": "E2", "relative_intensity": null, "raman_active": true, "kinetic_energy": "Al 72%, O 28%", "motion": "stretches Al–O"}, {"frequency_cm-1": 666, "symmetry": "E1 (⊥ c)", "relative_intensity": 12, "raman_active": true, "kinetic_energy": "Al 73%, O 27%", "motion": "stretches Al–O"}, {"frequency_cm-1": 680, "symmetry": "B", "relative_intensity": null, "raman_active": false, "kinetic_energy": "Al 64%, O 36%", "motion": "stretches Al–O"}, {"frequency_cm-1": 698, "symmetry": "E2", "relative_intensity": null, "raman_active": true, "kinetic_energy": "Al 60%, O 40%", "motion": "stretches Al–O"}, {"frequency_cm-1": 703, "symmetry": "A (∥ c)", "relative_intensity": 4, "raman_active": true, "kinetic_energy": "Al 56%, O 44%", "motion": "stretches Al–O"}, {"frequency_cm-1": 801, "symmetry": "A (∥ c)", "relative_intensity": 59, "raman_active": true, "kinetic_energy": "O 85%, Al 15%", "motion": "stretches Al–O"}, {"frequency_cm-1": 814, "symmetry": "E2", "relative_intensity": null, "raman_active": true, "kinetic_energy": "O 72%, Al 28%", "motion": "stretches Al–O"}, {"frequency_cm-1": 814, "symmetry": "E1 (⊥ c)", "relative_intensity": 91, "raman_active": true, "kinetic_energy": "O 72%, Al 28%", "motion": "stretches Al–O"}, {"frequency_cm-1": 822, "symmetry": "B", "relative_intensity": null, "raman_active": false, "kinetic_energy": "O 75%, Al 25%", "motion": "stretches Al–O"}, {"frequency_cm-1": 822, "symmetry": "A (∥ c)", "relative_intensity": 5, "raman_active": true, "kinetic_energy": "O 74%, Al 26%", "motion": "stretches Al–O"}, {"frequency_cm-1": 826, "symmetry": "B", "relative_intensity": null, "raman_active": false, "kinetic_energy": "O 73%, Al 27%", "motion": "stretches Al–O"}, {"frequency_cm-1": 827, "symmetry": "E1 (⊥ c)", "relative_intensity": 10, "raman_active": true, "kinetic_energy": "O 73%, Al 27%", "motion": "stretches Al–O"}, {"frequency_cm-1": 831, "symmetry": "E2", "relative_intensity": null, "raman_active": true, "kinetic_energy": "O 72%, Al 28%", "motion": "stretches Al–O"}, {"frequency_cm-1": 837, "symmetry": "A (∥ c)", "relative_intensity": 7, "raman_active": true, "kinetic_energy": "O 73%, Al 27%", "motion": "stretches Al–O"}, {"frequency_cm-1": 851, "symmetry": "E1 (⊥ c)", "relative_intensity": 100, "raman_active": true, "kinetic_energy": "O 72%, Al 28%", "motion": "stretches Al–O"}, {"frequency_cm-1": 856, "symmetry": "E2", "relative_intensity": null, "raman_active": true, "kinetic_energy": "O 72%, Al 28%", "motion": "stretches Al–O"}, {"frequency_cm-1": 863, "symmetry": "B", "relative_intensity": null, "raman_active": false, "kinetic_energy": "O 82%, Al 18%", "motion": "stretches Al–O"}, {"frequency_cm-1": 878, "symmetry": "B", "relative_intensity": null, "raman_active": false, "kinetic_energy": "O 76%, Al 24%", "motion": "stretches Al–O"}, {"frequency_cm-1": 879, "symmetry": "A (∥ c)", "relative_intensity": 43, "raman_active": true, "kinetic_energy": "O 84%, Al 16%", "motion": "stretches Al–O"}, {"frequency_cm-1": 888, "symmetry": "E1 (⊥ c)", "relative_intensity": 7, "raman_active": true, "kinetic_energy": "O 75%, Al 25%", "motion": "stretches Al–O"}, {"frequency_cm-1": 889, "symmetry": "E2", "relative_intensity": null, "raman_active": true, "kinetic_energy": "O 74%, Al 26%", "motion": "stretches Al–O"}, {"frequency_cm-1": 897, "symmetry": "A (∥ c)", "relative_intensity": 9, "raman_active": true, "kinetic_energy": "O 81%, Al 19%", "motion": "stretches Al–O"}, {"frequency_cm-1": 908, "symmetry": "B", "relative_intensity": null, "raman_active": false, "kinetic_energy": "O 84%, Al 16%", "motion": "stretches Al–O"}, {"frequency_cm-1": 909, "symmetry": "E1 (⊥ c)", "relative_intensity": 2, "raman_active": true, "kinetic_energy": "O 83%, Al 17%", "motion": "stretches Al–O"}, {"frequency_cm-1": 919, "symmetry": "A (∥ c)", "relative_intensity": 0, "raman_active": true, "kinetic_energy": "O 81%, Al 19%", "motion": "stretches Al–O"}, {"frequency_cm-1": 925, "symmetry": "E2", "relative_intensity": null, "raman_active": true, "kinetic_energy": "O 81%, Al 19%", "motion": "stretches Al–O"}, {"frequency_cm-1": 930, "symmetry": "B", "relative_intensity": null, "raman_active": false, "kinetic_energy": "O 80%, Al 20%", "motion": "stretches Al–O"}]}, "structure": {"cell": {"a": 10.458, "c": 8.789}, "sites": [["Ba", "2a", 0, 0, 0], ["Ba", "6c", 0.0077, 0.5009, 0.0121], ["Al", "2b", "1/3", "2/3", 0.2018], ["Al", "2b", "1/3", "2/3", 0.8009], ["Al", "6c", 0.1539, 0.3281, 0.7048], ["Al", "6c", 0.1552, 0.3311, 0.3181], ["O", "2b", "1/3", "2/3", 1.0013], ["O", "6c", -0.0031, 0.8197, 0.7342], ["O", "6c", -0.0004, 0.3136, 0.8006], ["O", "6c", 0.1112, 0.3212, 0.5114], ["O", "6c", 0.1818, 0.6846, 0.7439], ["O", "6c", 0.1792, 0.5009, 0.2565]], "relaxed_in": "r²SCAN", "starting_structure": "a measured one from the Crystallography Open Database"}, "ground_state": {"method": "r²SCAN", "program": "dft", "energy_above_hull_meV_per_atom": 0, "magnetic_order": "none"}, "notes_on_the_results": {"notes": ["The second strongest line, at 814 cm⁻¹, is 91% as strong as the strongest, so a small error could make them change places.", "The Born charges, as means over directions and each element's atoms, are 2.64 for Ba, 2.50 for Al and −1.91 for O. A line's dipole needn't follow from the mean Born charges, since their principal values run from −2.55 to −1.43 for O."]}, "run_times": {"this_property": ["r²SCAN DFPT Γ-point phonons, permittivity and Born charges with their ground state (56 atoms, 3×3×3 k-mesh, further k-points of its own for the field's response): 6.1 min on 16 vCPUs (AMD EPYC)."]}}